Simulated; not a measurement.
{"material": "amorphous SiO₂/largely crystalline HfO₂ with an oxide layer of 75% Pm and 25% Mg", "family": "dipole layers between amorphous silica and largely crystalline hafnia", "design": {"dopant": "Pm", "codopant": "Mg", "share": 25}, "added_cations_1e14_per_cm2": {"Mg": 1.81, "Pm": 5.44}, "method": "Learned potentials made this structure. NEP89 quenched the two films, and PET-MAD relaxed them, and then, with every mass set to 25 u, melted the middle of the stack at 5000 K, held it at 3200 K for 4.5 ps, cooled it to 1400 K in 9 ps and then to 100 K, and relaxed it. r²SCAN in our DFT code at 500 eV (PAW, Γ point, dipole correction) then relaxed it for up to 12 steps, towards 0.12 eV/Å. Atoms tagged 0 stayed where the potentials put them, and those tagged 2 moved as one body. The undoped stacks' and crystalline oxides' values were calculated beforehand in our DFT code, with the same PAW files. A threshold shift is the vacuum step of a blank, which is the same stack with a layer of HfO₂, less this stack's. The learned potential is poor for open 4f shells, so it melted La in place of Pm, and only the DFT relaxation tells the two apart. There Pm is trivalent, with its 4f electrons held in the core, so their levels are left out of the gap.", "check_against_measurements": "This method missed its check: for six elements, differences between mean shifts were 0.32 V off, where 0.25 was allowed and predicting no change gives 0.44. That supports a large change's direction, and not its size. The other quantities are unchecked. No measured shift was compared for Pm.", "limits": "There is no silicon channel, gate metal or fixed charge, and the layer was put at the interface by hand. The potentials have no explicit long-range electrostatics. PET-MAD's energies favour large dipoles more than r²SCAN's do, so it probably exaggerates differences between layers. The slab's free faces can set its gap. The melt's height is fixed by an assumed volume for each oxide, which the added thickness mostly repeats.", "note": "This is one small glass. Its step scatters from glass to glass by 0.6 to 1.2 V, depending on the layer, so only the mean of many is a prediction. A state's shares are as our DFT code divides it among the atoms, and another division would give other shares.", "caution": "Some of these results are doubtful; see the notes after them.", "zero_of_the_shifts": "The blank only adds HfO₂ to HfO₂, which should shift nothing, yet its vacuum step lies 0.26 ± 0.05 V from that of the stack with no layer, for an unknown cause. So the zero of these shifts is unsure by about that much, and those from the blank were mostly more negative than the measured ones.", "threshold_shift_of_all_cells_V": {"mean": -0.619, "standard_error": 0.078, "cells": 128, "mean_from_the_stack_with_no_layer": -0.355}, "r2SCAN": {"vacuum_step_hafnia_less_silica_eV": 0.756, "slab_gap_eV": 2.589, "highest_filled_state_shares": {"O": 0.96, "Si": 0.0, "Hf": 0.04, "Mg": 0.0, "Pm": 0.0}, "lowest_empty_state_shares": {"O": 0.55, "Si": 0.44, "Hf": 0.0, "Mg": 0.0, "Pm": 0.0}, "threshold_shift_V": -2.547, "largest_force_left_eV_per_angstrom": 0.184, "dopants": {"Mg": {"effective_coordination_number": 3.88, "oxygen_bond_angstrom": 1.964, "share_of_its_oxygens_on_Si": 0.33, "share_of_its_oxygens_on_Hf": 0.67}, "Pm": {"effective_coordination_number": 5.78, "oxygen_bond_angstrom": 2.4, "share_of_its_oxygens_on_Si": 0.39, "share_of_its_oxygens_on_Hf": 0.68}}, "Si_O_Si_bridges": 42, "oxygens_on_one_Si": 11, "O_O_bonds": 0}, "structure_from_the_learned_potentials": {"cell_angstrom": [10.5, 10.5, 29.0], "elements": "O O Si O Si O Si O O O O Si O Si O O Si O O O O O O Si O O O O Si O O O Si Si Si O O Si O O Si O Si O O Si Si O O Si O Si Si O Si Si O O O O O O O O O O O Si O O Si Si Hf O O Hf O Hf Hf O O O O O O Hf O Hf O O O O O Hf Hf O Hf Hf O O Hf Hf O O Hf Hf Hf O O Hf O Hf O O O O O O Hf Hf O O O Hf O Hf O O O O O O O O O O O O Hf O O O Hf Hf O O O O O O O Mg Pm O Pm Pm Pm O Pm O Mg Pm O", "tags": "1110001100010010101011111100111101111010010011000101000010111001101101012222221122122222112122221221112112112121112222121212112111211111211211211111111111111111111", "positions_angstrom": [[6.085, 5.49, 10.211], [3.564, 5.458, 10.142], [1.057, 7.263, 11.298], [10.055, 2.446, 8.961], [4.059, 4.326, 6.011], [10.076, 6.903, 7.803], [4.791, 5.886, 11.15], [3.28, 0.708, 13.099], [9.13, 8.247, 5.925], [6.52, 6.773, 7.766], [8.006, 0.011, 5.857], [4.504, 8.835, 10.675], [5.602, 4.932, 5.946], [1.937, 6.441, 5.704], [1.45, 7.365, 9.701], [5.473, 0.71, 6.594], [5.069, 5.535, 14.222], [7.048, 4.171, 7.998], [8.064, 6.702, 12.361], [9.766, 10.467, 7.71], [9.092, 0.375, 10.178], [5.37, 8.254, 9.486], [3.296, 9.591, 9.762], [2.658, 0.351, 9.105], [4.852, 3.335, 9.341], [10.121, 8.0, 11.276], [3.003, 5.303, 5.165], [2.064, 6.485, 7.329], [8.858, 0.131, 11.769], [7.082, 3.14, 10.694], [2.071, 3.474, 9.254], [5.079, 5.236, 12.599], [3.913, 1.186, 6.438], [8.551, 7.792, 11.312], [6.348, 4.008, 9.532], [5.101, 10.042, 11.53], [0.718, 5.708, 11.767], [9.46, 9.825, 6.22], [6.585, 5.881, 14.734], [7.665, 1.368, 8.051], [1.809, 9.397, 5.961], [8.014, 7.669, 9.787], [6.841, 5.403, 6.943], [6.835, 9.361, 7.97], [7.953, 9.226, 11.887], [0.882, 2.588, 9.856], [6.793, 7.977, 8.825], [0.389, 10.054, 5.436], [3.007, 0.001, 5.728], [4.825, 0.499, 12.862], [3.948, 2.685, 5.719], [3.494, 4.219, 9.079], [1.074, 7.456, 8.164], [0.328, 6.162, 5.398], [9.141, 1.09, 8.726], [9.542, 6.713, 6.276], [4.559, 7.47, 11.585], [3.537, 4.511, 7.492], [1.504, 1.032, 9.912], [5.568, 10.162, 14.055], [7.531, 3.618, 13.403], [3.166, 1.264, 7.883], [1.465, 8.93, 7.524], [0.407, 3.145, 11.257], [2.083, 7.996, 12.224], [2.218, 7.992, 5.199], [10.044, 0.052, 12.819], [6.978, 2.615, 12.28], [8.254, 5.712, 6.163], [7.888, 1.28, 12.33], [6.946, 0.243, 7.1], [1.22, 4.205, 12.232], [9.706, 8.858, 23.397], [2.702, 2.361, 21.828], [7.951, 4.765, 23.824], [7.955, 0.951, 22.309], [9.7, 2.363, 21.825], [4.453, 0.951, 22.312], [7.764, 7.384, 17.141], [9.841, 9.724, 16.72], [2.703, 7.609, 21.812], [0.954, 10.003, 23.829], [9.436, 3.498, 15.888], [7.957, 10.007, 23.83], [9.704, 5.082, 22.009], [6.205, 8.86, 23.401], [6.203, 10.336, 22.02], [0.956, 6.196, 22.292], [2.299, 1.583, 18.056], [5.175, 3.819, 19.054], [4.451, 10.006, 23.835], [3.017, 6.63, 17.631], [9.709, 7.609, 21.809], [2.705, 3.614, 23.41], [6.204, 3.618, 23.405], [7.952, 2.321, 23.781], [2.564, 0.645, 19.731], [9.702, 3.615, 23.407], [9.706, 10.336, 22.013], [9.653, 1.671, 18.005], [5.874, 0.144, 16.149], [6.392, 5.473, 19.305], [4.455, 2.319, 23.785], [2.092, 4.162, 16.743], [9.34, 10.216, 18.66], [0.954, 0.95, 22.307], [0.561, 2.966, 17.004], [0.95, 6.218, 20.158], [0.954, 7.56, 23.768], [9.843, 7.283, 19.694], [0.954, 4.759, 23.825], [2.715, 0.047, 16.682], [0.141, 9.086, 19.5], [7.374, 1.322, 15.386], [6.204, 5.082, 22.004], [7.957, 7.567, 23.763], [6.199, 2.362, 21.825], [2.706, 5.079, 22.011], [4.112, 7.903, 18.521], [7.955, 6.2, 22.29], [7.367, 5.369, 17.485], [4.456, 4.763, 23.826], [8.065, 6.259, 20.166], [2.704, 8.858, 23.4], [0.709, 1.154, 20.242], [0.204, 7.878, 16.126], [0.95, 2.316, 23.782], [4.471, 6.306, 20.012], [4.113, 1.151, 15.811], [5.96, 7.242, 18.169], [6.206, 7.612, 21.811], [8.086, 0.999, 20.065], [6.942, 8.883, 16.029], [4.491, 1.069, 20.175], [7.717, 3.592, 19.588], [8.183, 8.599, 18.69], [4.458, 7.566, 23.763], [0.593, 3.867, 13.685], [6.196, 2.137, 19.577], [2.704, 10.334, 22.016], [1.242, 6.598, 15.017], [4.456, 9.36, 17.012], [4.454, 6.198, 22.29], [9.507, 2.682, 19.781], [1.826, 9.122, 15.574], [4.504, 4.316, 15.121], [5.484, 2.003, 12.636], [0.432, 3.766, 18.921], [2.73, 9.482, 18.734], [4.113, 6.826, 14.538], [8.95, 7.362, 15.25], [2.5, 7.919, 14.073], [9.242, 5.218, 14.012], [9.889, 6.894, 17.665], [2.893, 2.657, 14.271], [9.562, 0.89, 14.893], [2.614, 4.79, 19.183], [6.266, 1.419, 17.741], [6.943, 3.463, 16.128], [2.76, 3.888, 12.285], [2.844, 5.727, 15.884], [6.724, 8.107, 13.874], [1.235, 1.48, 15.716]]}, "structure_after_r2SCAN": {"cell_angstrom": [10.5, 10.5, 29.0], "elements": "O O Si O Si O Si O O O O Si O Si O O Si O O O O O O Si O O O O Si O O O Si Si Si O O Si O O Si O Si O O Si Si O O Si O Si Si O Si Si O O O O O O O O O O O Si O O Si Si Hf O O Hf O Hf Hf O O O O O O Hf O Hf O O O O O Hf Hf O Hf Hf O O Hf Hf O O Hf Hf Hf O O Hf O Hf O O O O O O Hf Hf O O O Hf O Hf O O O O O O O O O O O O Hf O O O Hf Hf O O O O O O O Mg Pm O Pm Pm Pm O Pm O Mg Pm O", "tags": "1110001100010010101011111100111101111010010011000101000010111001101101012222221122122222112122221221112112112121112222121212112111211111211211211111111111111111111", "positions_angstrom": [[6.042, 5.546, 10.239], [3.535, 5.571, 10.085], [0.944, 7.346, 11.275], [10.055, 2.446, 8.961], [4.059, 4.326, 6.011], [10.076, 6.903, 7.803], [4.726, 5.991, 11.143], [3.103, 1.103, 12.695], [9.13, 8.247, 5.925], [6.52, 6.773, 7.766], [8.006, 0.011, 5.857], [4.464, 8.912, 10.567], [5.602, 4.932, 5.946], [1.937, 6.441, 5.704], [1.386, 7.398, 9.7], [5.473, 0.71, 6.594], [4.613, 5.54, 14.246], [7.048, 4.171, 7.998], [7.934, 6.78, 12.347], [9.766, 10.467, 7.71], [9.076, 0.387, 10.18], [5.336, 8.244, 9.425], [3.202, 9.544, 9.652], [2.64, 0.4, 9.129], [4.835, 3.4, 9.374], [10.032, 8.131, 11.278], [3.003, 5.303, 5.165], [2.064, 6.485, 7.329], [8.805, 0.166, 11.772], [7.152, 3.22, 10.635], [2.053, 3.53, 9.262], [4.908, 5.407, 12.614], [3.913, 1.186, 6.438], [8.469, 7.866, 11.328], [6.335, 4.077, 9.54], [4.991, 10.24, 11.27], [0.532, 5.81, 11.689], [9.46, 9.825, 6.22], [5.976, 6.248, 14.822], [7.665, 1.368, 8.051], [1.809, 9.397, 5.961], [8.005, 7.685, 9.783], [6.841, 5.403, 6.943], [6.835, 9.361, 7.97], [7.81, 9.312, 11.835], [0.865, 2.643, 9.876], [6.793, 7.977, 8.825], [0.389, 10.054, 5.436], [3.007, 0.001, 5.728], [4.623, 0.702, 12.594], [3.948, 2.685, 5.719], [3.477, 4.275, 9.092], [1.074, 7.456, 8.164], [0.328, 6.162, 5.398], [9.141, 1.09, 8.726], [9.542, 6.713, 6.276], [4.555, 7.612, 11.57], [3.537, 4.511, 7.492], [1.512, 1.1, 9.943], [5.166, 10.239, 13.793], [7.405, 3.754, 13.354], [3.166, 1.264, 7.883], [1.465, 8.93, 7.524], [0.334, 3.229, 11.24], [2.003, 8.048, 12.183], [2.218, 7.992, 5.199], [9.916, 0.014, 12.883], [6.963, 2.721, 12.217], [8.254, 5.712, 6.163], [7.963, 1.433, 12.336], [6.946, 0.243, 7.1], [1.076, 4.352, 12.21], [8.89, 9.152, 23.151], [1.886, 2.655, 21.583], [7.135, 5.059, 23.578], [7.138, 1.245, 22.063], [8.884, 2.657, 21.58], [3.637, 1.245, 22.066], [6.968, 7.339, 16.806], [9.178, 10.0, 16.365], [1.886, 7.902, 21.566], [0.138, 10.297, 23.583], [9.034, 3.652, 15.662], [7.141, 10.301, 23.584], [8.888, 5.375, 21.764], [5.388, 9.154, 23.155], [5.386, 10.629, 21.774], [0.139, 6.49, 22.046], [1.569, 1.652, 17.841], [4.331, 3.995, 18.936], [3.634, 10.3, 23.589], [2.156, 6.849, 17.525], [8.893, 7.903, 21.564], [1.888, 3.908, 23.164], [5.387, 3.911, 23.159], [7.136, 2.615, 23.535], [1.755, 0.724, 19.546], [8.886, 3.909, 23.162], [8.889, 10.629, 21.768], [8.936, 1.892, 17.726], [5.338, 0.231, 15.894], [5.656, 5.561, 19.08], [3.639, 2.613, 23.54], [1.62, 4.25, 16.698], [8.41, 10.443, 18.303], [0.138, 1.244, 22.062], [0.102, 3.034, 16.899], [0.12, 6.498, 19.91], [0.138, 7.854, 23.522], [9.009, 7.555, 19.45], [0.138, 5.053, 23.58], [2.15, 0.144, 16.518], [-0.754, 9.399, 19.187], [6.932, 1.33, 15.221], [5.388, 5.376, 21.758], [7.14, 7.86, 23.517], [5.383, 2.656, 21.579], [1.89, 5.373, 21.766], [3.416, 8.034, 18.346], [7.138, 6.494, 22.044], [6.716, 5.353, 17.314], [3.639, 5.057, 23.58], [7.256, 6.527, 19.91], [1.887, 9.151, 23.154], [-0.054, 1.419, 20.01], [-0.529, 8.149, 15.981], [0.133, 2.61, 23.536], [3.687, 6.539, 19.815], [3.555, 1.152, 15.531], [5.17, 7.201, 17.831], [5.39, 7.906, 21.565], [7.315, 1.193, 19.783], [6.233, 8.92, 15.749], [3.674, 1.264, 19.916], [6.934, 3.766, 19.406], [7.352, 8.772, 18.258], [3.641, 7.86, 23.517], [0.428, 4.048, 13.657], [5.383, 2.328, 19.321], [1.888, 10.628, 21.77], [0.443, 6.746, 14.844], [3.904, 9.551, 16.938], [3.638, 6.492, 22.045], [8.771, 2.875, 19.527], [1.284, 9.167, 15.487], [4.464, 4.066, 14.888], [5.486, 2.084, 12.406], [-0.218, 3.925, 18.747], [1.999, 9.596, 18.507], [3.312, 6.48, 14.545], [8.324, 7.535, 15.006], [1.964, 7.928, 14.064], [9.086, 5.378, 14.011], [9.133, 7.074, 17.429], [2.563, 2.738, 14.197], [9.137, 1.172, 14.694], [1.835, 5.097, 19.082], [5.632, 1.66, 17.456], [6.596, 3.468, 15.931], [2.619, 4.076, 12.29], [1.935, 5.897, 15.844], [6.423, 8.206, 13.654], [0.781, 1.638, 15.462]]}, "notes_on_the_results": {"known_limit": "Where our DFT code holds a lanthanide's 4f shell in the core, it uses pslibrary's PAW files with an added f projector. That projector was set by agreement with VASP, so a repeat in VASP isn't wholly independent. "}, "run_times": ["melt and quench of 2 cells with the learned potential PET-MAD, 64 runs (163 atoms): 2,687 to 6,973 s each on 4 vCPUs (AMD EPYC, Intel Xeon).", "r²SCAN relaxation in our DFT code, 128 runs (163 atoms): 160 to 1,145 s each on 16 vCPUs (AMD EPYC, Intel Xeon).", "HSE06 single point in our DFT code, 4 runs (163 atoms): 549 to 961 s each on 16 vCPUs (AMD EPYC, Intel Xeon)."]}